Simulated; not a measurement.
{"formula": "RbLaSnS4", "space_group": "P2_1/m", "property": "orbital make-up of the electronic states", "method": {"name": "r²SCAN+rVV10, with Löwdin's projections of the states", "program": "our DFT code", "known_error": "In our tests on 61 crystals, our DFT code and VASP agreed within 0.05 eV on a centre and 1 point on a share nine times in ten, but another choice of orbitals often changes a share by 10 to 60% of itself, and typically moves a centre by 0.1 eV, or by 0.3 for an early metal's d and 0.7 for a metal's p."}, "notes": ["Our DFT code projects the states on free atoms' orbitals, made orthogonal by Löwdin's method, and our own script averages over energy, so counts and shares are approximate.", "A shell's centre is the mean energy of the middle 80% of its filled states, over all its element's atoms, and its marks are the means around their 10% and 90% points. Its count includes its share of the bonds, so a formally empty shell has one too.", "Energies are from the valence-band top, and states are counted down to −12 eV, or −17 for Rb 4p, La 5d, Sn 5s, Sn 5p and S 3p. A shell may have gaps between its marks, so its centre is a mean and needn't be a level. Weight in a distant band can pull a mark far out, and the centre too.", "The shares of the highest filled and the lowest empty state are means over any states that are degenerate with them. Those within 0.3 eV can differ, since a flatter band nearby can outweigh that state.", "The rest of the states lies in shells that aren't named, such as most elements' outer s, or in no orbital, as between the atoms. Most metals' empty p shells aren't projected on, so their neighbours' counts and shares take in part of that weight.", "The d shell of La is wide enough to take in part of the neighbours' states, so its weight in the filled states can be too high.", "The f shell of La is empty in the free atom, so its count is mixed in from other states, and its weight in the filled states depends much on the projection.", "r²SCAN puts the empty f levels of La too low, so their share of the lowest empty states can be too high.", "These states are calculated without spin–orbit coupling, which would split Rb 4p and Sn 5p.", "The remaining notes are on the crystal's structure and ground state.", "The gap in r²SCAN+rVV10 is typically 20 to 30% too narrow, by our tests."], "structure": {"cell": {"a": 6.898, "b": 6.849, "c": 9.022, "beta": 107.89}, "sites": [["Rb", "2e", 0.2413, 0.25, 0.4402], ["La", "2e", 0.2705, 0.25, 0.9446], ["Sn", "2e", 0.7255, 0.25, 0.8203], ["S", "2e", 0.9292, 0.25, 0.6535], ["S", "2e", 0.9393, 0.25, 0.0843], ["S", "4f", 0.488, 0.5134, 0.7861]], "relaxed_in": "r²SCAN+rVV10", "starting_structure": "a calculated one from the Alexandria database"}, "values": {"filled_shells": {"Rb 4p": {"electrons_per_atom": 6.0, "centre_eV": -10.11, "lower_mark_eV": -10.2, "upper_mark_eV": -10.0}, "La 5d": {"electrons_per_atom": 1.7, "centre_eV": null, "lower_mark_eV": null, "upper_mark_eV": -1.0}, "La 4f": {"electrons_per_atom": 0.2, "centre_eV": -1.29, "lower_mark_eV": -4.7, "upper_mark_eV": -0.5}, "Sn 5s": {"electrons_per_atom": 1.1, "centre_eV": -8.28, "lower_mark_eV": -12.9, "upper_mark_eV": -6.0}, "Sn 5p": {"electrons_per_atom": 2.1, "centre_eV": null, "lower_mark_eV": null, "upper_mark_eV": -2.5}, "S 3p": {"electrons_per_atom": 4.8, "centre_eV": -1.74, "lower_mark_eV": -4.0, "upper_mark_eV": -0.7}}, "shares_within_0.3_eV_of_the_valence_band_top_percent": {"S 3p": 95, "La 5d": 2, "La 4f": 1, "the rest": 3}, "shares_within_0.3_eV_of_the_conduction_band_bottom_percent": {"La 5d": 35, "Sn 5s": 25, "S 3p": 23, "La 4f": 5, "Sn 5p": 2, "the rest": 10}, "shares_of_the_highest_filled_state_percent": {"S 3p": 95, "La 5d": 3, "the rest": 2}, "shares_of_the_lowest_empty_state_percent": {"La 5d": 42, "S 3p": 22, "Sn 5s": 21, "La 4f": 3, "Sn 5p": 2, "the rest": 10}}, "ground_state": {"method": "r²SCAN+rVV10", "program": "our DFT code", "energy_above_hull_meV_per_atom": 31, "magnetic_order": "none"}, "notes_on_the_results": {"notes": ["Part of La 5d lies far down, among the s bands, which pull its lower mark down to −11.6 eV, and can pull its centre too, which comes out at −3.13 eV, so neither is given as a value.", "Part of Sn 5p lies far down, among the s bands, which pull its lower mark down to −11.8 eV, and can pull its centre too, which comes out at −5.62 eV, so neither is given as a value.", "The highest energy at which Rb 4p holds most of the states is −9.98 eV, and the next band begins 3.60 eV above that."]}, "run_times": {"this_property": ["Our DFT code, r²SCAN+rVV10 single point with density of states (14 atoms, 48 k-points, 504-point k-mesh for the density of states): 33 s on 16 vCPUs (Intel Xeon)."]}}